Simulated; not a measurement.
{"formula": "ZrO2", "space_group": "Pca2_1", "property": "a dopant's or impurity's charge states, levels and formation energy", "of": {"defect": "Re on Zr's site"}, "series": ["Guests on Zr's site in ZrO2 (Pca2_1)", "Re on Zr's site in different crystals"], "results": {"r²SCAN": {"method": {"name": "r²SCAN supercell at one k-point, searched from several starting structures in PBEsol, corrected for its size, and set against HSE06's band edges, with the energies of the states that are stable or nearly so from a larger supercell of 192 atoms", "program": "VASP 6.6.1 for the supercells and the alignment of the band edges, and our DFT code for the host's permittivities, gap in HSE06 and competing phases, with our own scripts for the search, the relaxations and the size correction", "known_error": "As it's run here, against 33 measured levels of 4d and 5d metals on a site (21 in Si or Ge), this method was 0.18 eV off on average, or 14% of the gap (35% at worst), and mostly too high, where guessing mid-gap is 26% off. Any that it didn't find in the gap (5) count as at its edge. That passed our mark. The tests of the method as it's run here weren't blind: the calculation, and our rules for which values count, were refined after results on those cases had been seen, though nothing was fitted to them. Formation energies were checked only for 8 interstitial 3d metals in Si, and were 0.43 eV (16%) from measured ones on average, and mostly too low.", "formation_energies": "They are VASP's, all lowered by 0.35 eV, which is our DFT code's difference from it on single points at a charge of +1, each with its own elements. That is because VASP's PAW files here are lighter. At a charge of +3 the shifted energy still lies about 0.27 eV above our DFT code's. The codes' difference can change with the guest's valence and bonds, so at another charge most of that shift may not apply."}, "values": {"host_band_gap_in_HSE06_eV": 5.5, "stable_charges": [3, 2, 1, 0, -1, -2, -3, -5], "further_charges_may_be_stable": true, "transition_levels": [{"charges": "+3/+2", "above_valence_band_eV": 1.71, "below_conduction_band_eV": 3.79}, {"charges": "+2/+1", "above_valence_band_eV": 1.99, "below_conduction_band_eV": 3.51}, {"charges": "+1/0", "above_valence_band_eV": 3.11, "below_conduction_band_eV": 2.39}, {"charges": "0/-1", "above_valence_band_eV": 4.17, "below_conduction_band_eV": 1.33}, {"charges": "-1/-2", "above_valence_band_eV": 4.57, "below_conduction_band_eV": 0.92}, {"charges": "-2/-3", "above_valence_band_eV": 4.58, "below_conduction_band_eV": 0.92}, {"charges": "-3/-5", "above_valence_band_eV": 4.76, "below_conduction_band_eV": 0.74}], "formation_energy_with_fermi_level_at_valence_band_top_eV": {"+3": -5.33, "+2": -3.62, "+1": -1.63, "0": 1.48, "-1": 5.65, "-2": 10.23, "-3": 14.8, "-4": 19.65, "-5": 24.32}, "formation_energy_with_fermi_level_in_mid_gap_eV": 1.12, "growth_for_these_energies": {"favours_the_defect": "most", "chemical_potentials_from_elements_at_0_K_eV": {"Re": 0.0, "Zr": -6.26}, "in_equilibrium_with": ["solid ReO₂ from the Materials Project"]}, "unpaired_electrons": {"+3": 0, "+2": 1, "+1": 2, "0": 3, "-1": 2, "-2": 1, "-3": 0, "-5": 0}, "capture_of_a_carrier": {"charge_before": 0, "captures": "hole", "zero_phonon_line_eV": 3.11, "relaxation_energy_eV": 1.17, "mean_phonon_energy_meV": 59, "huang_rhys_factor": 19.9, "classical_barrier_to_nonradiative_capture_eV": 0.8, "emission_peak_if_radiative_eV": 1.94, "emission_width_at_300_K_eV": 0.69}}, "bader_charges": {"method": "Bader's partition of r²SCAN's density in our DFT code, on VASP's structures and spins, in units of e. They are usually much smaller than formal charges.", "by_the_cell's_charge": {"+3": {"guest": 3.07, "atom_that_it_replaces": 2.69, "nearest_neighbours": [{"element": "O", "count": 7, "mean_charge": -1.16, "in_the_perfect_crystal": -1.35}]}, "+2": {"guest": 2.84, "atom_that_it_replaces": 2.69, "nearest_neighbours": [{"element": "O", "count": 7, "mean_charge": -1.21, "in_the_perfect_crystal": -1.35}]}, "+1": {"guest": 2.59, "atom_that_it_replaces": 2.69, "nearest_neighbours": [{"element": "O", "count": 7, "mean_charge": -1.26, "in_the_perfect_crystal": -1.35}]}, "0": {"guest": 2.28, "atom_that_it_replaces": 2.69, "nearest_neighbours": [{"element": "O", "count": 6, "mean_charge": -1.29, "in_the_perfect_crystal": -1.35}]}, "−1": {"guest": 1.88, "atom_that_it_replaces": 2.69, "nearest_neighbours": [{"element": "O", "count": 6, "mean_charge": -1.3, "in_the_perfect_crystal": -1.35}]}, "−2": {"guest": 1.46, "atom_that_it_replaces": 2.69, "nearest_neighbours": [{"element": "O", "count": 6, "mean_charge": -1.3, "in_the_perfect_crystal": -1.35}]}, "−3": {"guest": 1.09, "atom_that_it_replaces": 2.69, "nearest_neighbours": [{"element": "O", "count": 6, "mean_charge": -1.3, "in_the_perfect_crystal": -1.35}]}, "−5": {"guest": 0.54, "atom_that_it_replaces": 2.69, "nearest_neighbours": [{"element": "O", "count": 4, "mean_charge": -1.3, "in_the_perfect_crystal": -1.35}]}}}, "second_code": {"method": "Our DFT code repeated the stable states in r²SCAN as single points on VASP's structures and spins, with its own PAW files and its own energies of the elements. It then searched each for a lower electronic state, with the spin free and the atoms held. The structures, the band edges, any change in a larger supercell and any hydrogen-like estimate are taken from the first calculation, so those aren't checked.", "levels_above_valence_band": {"(+3/+2)": {"VASP_eV": 1.71, "dft_eV": 1.85, "difference_as_percent_of_the_gap": 2.5}, "(+2/+1)": {"VASP_eV": 1.99, "dft_eV": 2.12, "difference_as_percent_of_the_gap": 2.4}, "(+1/0)": {"VASP_eV": 3.11, "dft_eV": 3.18, "difference_as_percent_of_the_gap": 1.3}, "(0/−1)": {"VASP_eV": 4.17, "dft_eV": 4.25, "difference_as_percent_of_the_gap": 1.5}, "(−1/−2)": {"VASP_eV": 4.57, "dft_eV": 4.64, "difference_as_percent_of_the_gap": 1.2}, "(−2/−3)": {"VASP_eV": 4.58, "dft_eV": 4.62, "difference_as_percent_of_the_gap": 0.7}, "(−3/−5)": {"VASP_eV": 4.76, "dft_eV": 4.74, "difference_as_percent_of_the_gap": -0.3}}, "formation_energy_from_the_elements_in_mid_gap": {"VASP_eV": 7.73, "dft_eV": 7.38, "difference_as_percent": -4.5}, "search_by_charge": {"+3": "It found no state more than 0.05 eV lower.", "+2": "It found no state more than 0.05 eV lower.", "+1": "It found no state more than 0.05 eV lower.", "0": "It found no state more than 0.05 eV lower.", "−1": "It found no state more than 0.05 eV lower.", "−2": "It found no state more than 0.05 eV lower.", "−3": "It found no state more than 0.05 eV lower.", "−5": "It found no state more than 0.05 eV lower."}}, "g0w0": {"method": "Our DFT code ran G₀W₀ from r²SCAN, without spin–orbit coupling, on the host's own cell, with a k-mesh of 3×3×3, and on the defect's closed shells, with the supercell's 96 sites and one k-point. A closed shell's quasiparticle gives the level with the atoms held, and our own code corrects that for the cell's size, taking its charge as a point. VASP's energy of the relaxation that follows is added where an electron leaves, and subtracted where one arrives. A level that takes several electrons at once is the mean of its steps. These levels weren't converged in the cell's size or checked against measurements, and a d or f level can depend strongly on the functional from which G₀W₀ starts.", "host's_gap_eV": 5.74, "levels": {"(+3/+2)": {"r²SCAN's_level_as_percent_of_HSE06's_gap": 31, "G₀W₀'s_level_above_its_valence_band_eV": 1.59, "as_percent_of_its_gap": 28, "steps": [{"from_charge": 3, "to_charge": 2, "G₀W₀'s_level_with_the_atoms_held_eV": 2.36, "r²SCAN's_relaxation_energy_eV": 0.71, "change_in_a_larger_supercell_eV": -0.07}]}, "(−2/−3)": {"r²SCAN's_level_as_percent_of_HSE06's_gap": 83, "G₀W₀'s_level_above_its_valence_band_eV": 4.63, "as_percent_of_its_gap": 81, "steps": [{"from_charge": -3, "to_charge": -2, "G₀W₀'s_level_with_the_atoms_held_eV": 3.79, "r²SCAN's_relaxation_energy_eV": 0.84, "change_in_a_larger_supercell_eV": 0.01}]}}}}, "HSE06": {"method": {"name": "HSE06 supercell at one k-point, with the atoms relaxed from where r²SCAN left them after a search in PBEsol, and also from where the other hybrid did, and corrected for its size, with r²SCAN's changes of energy in a larger supercell of 192 atoms", "program": "Our DFT code, after the semilocal runs in VASP 6.6.1, with our own scripts for the search, the relaxations and the size correction", "known_error": "As it's run here, against 33 measured levels of 4d and 5d metals on a site (21 in Si or Ge), this method was 0.12 eV off on average, or 10% of the gap (32% at worst), and mostly too high, where guessing mid-gap is 26% off. Any that it didn't find in the gap (6) count as at its edge. That passed our mark. The tests of the method as it's run here weren't blind: the calculation, and our rules for which values count, were refined after results on those cases had been seen, though nothing was fitted to them."}, "values": {"host_band_gap_eV": 5.53, "stable_charges": [3, 2, 1, 0, -1, -3, -5], "further_charges_may_be_stable": true, "transition_levels": [{"charges": "+3/+2", "above_valence_band_eV": 1.95, "below_conduction_band_eV": 3.58}, {"charges": "+2/+1", "above_valence_band_eV": 1.97, "below_conduction_band_eV": 3.56}, {"charges": "+1/0", "above_valence_band_eV": 2.96, "below_conduction_band_eV": 2.57}, {"charges": "0/-1", "above_valence_band_eV": 4.35, "below_conduction_band_eV": 1.18}, {"charges": "-1/-3", "above_valence_band_eV": 4.72, "below_conduction_band_eV": 0.81}, {"charges": "-3/-5", "above_valence_band_eV": 4.8, "below_conduction_band_eV": 0.73}], "capture_of_a_carrier": {"charge_before": 0, "captures": "hole", "zero_phonon_line_eV": 2.96, "relaxation_energy_eV": 1.22, "mean_phonon_energy_meV": 68, "huang_rhys_factor": 18.0, "classical_barrier_to_nonradiative_capture_eV": 0.62, "emission_peak_if_radiative_eV": 1.74, "emission_width_at_300_K_eV": 0.73}}}, "DD-RSH-CAM": {"method": {"name": "DD-RSH-CAM supercell at one k-point, with the atoms relaxed from where r²SCAN left them after a search in PBEsol, and also from where the other hybrid did, and corrected for its size, with r²SCAN's changes of energy in a larger supercell of 192 atoms", "program": "Our DFT code, after the semilocal runs in VASP 6.6.1, with our own scripts for the search, the relaxations and the size correction", "known_error": "As it's run here, against 31 measured levels of 4d and 5d metals on a site (21 in Si or Ge), this method was 0.17 eV off on average, or 13% of the gap (32% at worst), and mostly too high, where guessing mid-gap is 25% off. Any that it didn't find in the gap (6) count as at its edge. That passed our mark. It gave no value for 2 more. The tests of the method as it's run here weren't blind: the calculation, and our rules for which values count, were refined after results on those cases had been seen, though nothing was fitted to them."}, "values": {"host_band_gap_eV": 6.48, "stable_charges": [3, 1, 0, -1, -4, -5], "further_charges_may_be_stable": true, "transition_levels": [{"charges": "+3/+1", "above_valence_band_eV": 2.45, "below_conduction_band_eV": 4.03}, {"charges": "+1/0", "above_valence_band_eV": 3.25, "below_conduction_band_eV": 3.23}, {"charges": "0/-1", "above_valence_band_eV": 5.06, "below_conduction_band_eV": 1.42}, {"charges": "-1/-4", "above_valence_band_eV": 5.42, "below_conduction_band_eV": 1.06}, {"charges": "-4/-5", "above_valence_band_eV": 5.53, "below_conduction_band_eV": 0.94}], "capture_of_a_carrier": {"charge_before": 0, "captures": "hole", "zero_phonon_line_eV": 3.25, "relaxation_energy_eV": 1.22, "mean_phonon_energy_meV": 73, "huang_rhys_factor": null, "classical_barrier_to_nonradiative_capture_eV": 0.84, "emission_peak_if_radiative_eV": 2.03, "emission_width_at_300_K_eV": 0.75}}}}, "agreement": "The functionals r²SCAN, HSE06 and DD-RSH-CAM agree that this defect can turn positive (a donor level) or negative (an acceptor level), but not on its charges: in r²SCAN it is stable at a charge of +3, +2, +1, 0, −1, −2, −3 and −5; in HSE06 at +3, +2, +1, 0, −1, −3 and −5; in DD-RSH-CAM at +3, +1, 0, −1, −4 and −5. A level counts here however deep it is, and needn't dope the crystal. Further charges may be stable in each. Of the levels that can be compared, (+1/0) differs most: r²SCAN, HSE06 and DD-RSH-CAM put it 57%, 54% and 50% of the way up their gaps, and differ by 7% of the gap. These results aren't independent: the hybrids start from r²SCAN's structures and spins, or from each other's, and try no other charge, and r²SCAN takes HSE06's band edges.", "formation_energy_from_the_elements_in_mid_gap": {"about": "The guest comes from its element at 0 K, and any atom that it replaces returns to its own, so no compound limits their chemical potentials. The Fermi level is in the middle of HSE06's gap, and each method has its own lowest charge there. The elements have r²SCAN's structures and magnetic orders in each method, but for weak moments and moves worth under 0.05 eV, and any change that r²SCAN found in a larger supercell is added in each. Unless it's noted otherwise, the r²SCAN and rev-vdW-DF2 values are VASP's, shifted by our DFT code's difference from it on single points in r²SCAN. The HSE06 value comes from the same code and supercells as its levels, with no dispersion forces. The rev-vdW-DF2 value comes from single points in VASP on r²SCAN's structures and spins, at each charge within 0.5 eV of the lowest in r²SCAN. HSE06's and rev-vdW-DF2's formation energies haven't been checked against measurements. HSE06's value rests on elemental Re and Zr, and a hybrid is poorly suited to a metal with partly filled d bands. The shift of VASP's values is 0.35 eV downwards.", "r²SCAN": {"program": "VASP, shifted towards our DFT code", "charge": 1, "energy_eV": 7.38}, "HSE06": {"program": "our DFT code", "charge": 1, "energy_eV": 7.42, "by_charge_with_fermi_level_at_valence_band_top_eV": {"+3": 0.74, "+2": 2.69, "+1": 4.66, "0": 7.62, "−1": 11.97, "−3": 21.41, "−5": 31.01}}, "rev-vdW-DF2": {"program": "VASP, shifted towards our DFT code", "charge": 1, "energy_eV": 7.35}, "agreement": {"on_the_sign": "they agree", "spread_eV": 0.07, "spread_as_percent_of_the_mean_size": 1}}, "explaining_quantities": {"about": "These are for the first supercell, and the charges that came out stable, except those whose energy is only an estimate. Each functional relaxes from the last one's structure, and stops once it's predicted to gain under 8 meV more (16 in r²SCAN, after its first step), so distances may be a few hundredths of an Å off its own minimum, or still the last one's. One k-point can split bonds that should be equal, by as much as 6% for a soft centre in a narrow gap, and so a splitting of that size doesn't show a real distortion. A guest's move off its site may be false too. Orbitals are Kohn–Sham ones at the supercell's one k-point, which misses the band edges, and count from that functional's own valence-band top with no correction for the cell's charge, so they aren't transition levels. The nearest atoms needn't all be bonded.", "host_band_edges_on_r²SCAN's_structure_with_the_mean_potentials_aligned": {"r²SCAN": {"valence_band_top_eV": 0.0, "conduction_band_bottom_eV": 4.39}, "HSE06": {"valence_band_top_eV": -0.73, "conduction_band_bottom_eV": 4.77}}, "host_static_permittivity_in_r²SCAN_principal_values": [21.9, 27.6, 28.1], "r²SCAN": {"moments_and_shares": "within VASP's atomic spheres", "nearest_atoms_of_the_replaced_atom_Å": {"O": [2.04, 2.13, 2.14, 2.16, 2.16, 2.26, 2.26]}, "by_charge": {"+3": {"no_atom_moved_in_this_functional": true, "nearest_atoms_Å": {"O": [1.79, 1.92, 1.92, 1.96, 1.99, 2.15, 2.16]}, "guest_off_its_site_Å": 0.06, "largest_move_of_a_host_atom_Å": 0.32, "the_cell's_moment_μB": 0, "highest_filled_orbital": {"eV": -0.12, "percent_on_the_guest": 0}, "lowest_empty_orbital": {"eV": 1.51, "percent_on_the_guest": 63}}, "+2": {"no_atom_moved_in_this_functional": true, "nearest_atoms_Å": {"O": [1.84, 1.98, 1.99, 2.0, 2.0, 2.17, 2.19]}, "guest_off_its_site_Å": 0.05, "largest_move_of_a_host_atom_Å": 0.26, "the_cell's_moment_μB": 1, "moment_on_the_guest_μB": 0.79, "highest_filled_orbital": {"eV": 1.17, "percent_on_the_guest": 62}, "lowest_empty_orbital": {"eV": 1.72, "percent_on_the_guest": 64}}, "+1": {"no_atom_moved_in_this_functional": true, "nearest_atoms_Å": {"O": [1.95, 1.98, 2.03, 2.05, 2.06, 2.15, 2.2]}, "guest_off_its_site_Å": 0.06, "largest_move_of_a_host_atom_Å": 0.17, "the_cell's_moment_μB": 2, "moment_on_the_guest_μB": 1.61, "highest_filled_orbital": {"eV": 1.33, "percent_on_the_guest": 65}, "lowest_empty_orbital": {"eV": 3.18, "percent_on_the_guest": 75}}, "0": {"no_atom_moved_in_this_functional": true, "nearest_atoms_Å": {"O": [2.0, 2.02, 2.02, 2.08, 2.09, 2.12, 2.81]}, "guest_off_its_site_Å": 0.29, "largest_move_of_a_host_atom_Å": 0.27, "the_cell's_moment_μB": 3, "moment_on_the_guest_μB": 2.46, "highest_filled_orbital": {"eV": 1.95, "percent_on_the_guest": 68}, "lowest_empty_orbital": {"eV": 3.85, "percent_on_the_guest": 65}}, "-1": {"nearest_atoms_Å": {"O": [2.03, 2.06, 2.09, 2.13, 2.13, 2.17], "Zr": [2.96]}, "guest_off_its_site_Å": 0.45, "largest_move_of_a_host_atom_Å": 0.3, "the_cell's_moment_μB": 2, "moment_on_the_guest_μB": 1.77, "highest_filled_orbital": {"eV": 2.77, "percent_on_the_guest": 65}, "lowest_empty_orbital": {"eV": 4.01, "percent_on_the_guest": 71}}, "-2": {"nearest_atoms_Å": {"O": [2.06, 2.1, 2.1, 2.15, 2.24, 2.29], "Zr": [2.88]}, "guest_off_its_site_Å": 0.59, "largest_move_of_a_host_atom_Å": 0.5, "the_cell's_moment_μB": 1, "moment_on_the_guest_μB": 0.94, "highest_filled_orbital": {"eV": 3.04, "percent_on_the_guest": 71}, "lowest_empty_orbital": {"eV": 3.96, "percent_on_the_guest": 65}}, "-3": {"nearest_atoms_Å": {"O": [2.07, 2.1, 2.13, 2.25, 2.26, 2.42], "Zr": [2.77]}, "guest_off_its_site_Å": 0.7, "largest_move_of_a_host_atom_Å": 0.54, "the_cell's_moment_μB": 0, "highest_filled_orbital": {"eV": 3.05, "percent_on_the_guest": 71}, "lowest_empty_orbital": {"eV": 4.47, "percent_on_the_guest": 1}}, "-5": {"nearest_atoms_Å": {"O": [2.03, 2.1, 2.12, 2.13], "Zr": [2.53, 2.74, 2.82]}, "guest_off_its_site_Å": 0.97, "largest_move_of_a_host_atom_Å": 0.67, "the_cell's_moment_μB": 0, "highest_filled_orbital": {"eV": 3.02, "percent_on_the_guest": 57}, "lowest_empty_orbital": {"eV": 4.43, "percent_on_the_guest": 1}}}}, "HSE06": {"moments_and_shares": "Hirshfeld's and Voronoi's, in our DFT code", "nearest_atoms_of_the_replaced_atom_Å": {"O": [2.04, 2.13, 2.13, 2.15, 2.16, 2.26, 2.29]}, "by_charge": {"+3": {"nearest_atoms_Å": {"O": [1.73, 1.81, 1.83, 1.83, 1.94, 2.09, 2.96]}, "guest_off_its_site_Å": 0.27, "largest_move_of_a_host_atom_Å": 0.47, "the_cell's_moment_μB": 0, "highest_filled_orbital": {"eV": -0.09, "percent_on_the_guest": 0}, "lowest_empty_orbital": {"eV": 3.07, "percent_on_the_guest": 50}}, "+2": {"nearest_atoms_Å": {"O": [1.81, 1.95, 1.96, 1.96, 1.97, 2.16, 2.21]}, "guest_off_its_site_Å": 0.06, "largest_move_of_a_host_atom_Å": 0.28, "the_cell's_moment_μB": 1, "moment_on_the_guest_μB": 0.73, "highest_filled_orbital": {"eV": 1.26, "percent_on_the_guest": 49}, "lowest_empty_orbital": {"eV": 3.09, "percent_on_the_guest": 53}}, "+1": {"nearest_atoms_Å": {"O": [1.94, 1.96, 2.0, 2.03, 2.06, 2.13, 2.22]}, "guest_off_its_site_Å": 0.06, "largest_move_of_a_host_atom_Å": 0.18, "the_cell's_moment_μB": 2, "moment_on_the_guest_μB": 1.51, "highest_filled_orbital": {"eV": 1.38, "percent_on_the_guest": 52}, "lowest_empty_orbital": {"eV": 4.5, "percent_on_the_guest": 59}}, "0": {"nearest_atoms_Å": {"O": [1.98, 2.01, 2.03, 2.06, 2.09, 2.1, 2.87]}, "guest_off_its_site_Å": 0.29, "largest_move_of_a_host_atom_Å": 0.31, "the_cell's_moment_μB": 3, "moment_on_the_guest_μB": 2.31, "highest_filled_orbital": {"eV": 1.96, "percent_on_the_guest": 56}, "lowest_empty_orbital": {"eV": 5.15, "percent_on_the_guest": 44}}, "-1": {"nearest_atoms_Å": {"O": [2.02, 2.05, 2.08, 2.11, 2.13, 2.16], "Zr": [2.98]}, "guest_off_its_site_Å": 0.43, "largest_move_of_a_host_atom_Å": 0.32, "the_cell's_moment_μB": 2, "moment_on_the_guest_μB": 1.65, "highest_filled_orbital": {"eV": 3.24, "percent_on_the_guest": 54}, "lowest_empty_orbital": {"eV": 5.44, "percent_on_the_guest": 34}}, "-3": {"nearest_atoms_Å": {"O": [2.05, 2.08, 2.11, 2.24, 2.28, 2.46], "Zr": [2.75]}, "guest_off_its_site_Å": 0.72, "largest_move_of_a_host_atom_Å": 0.51, "the_cell's_moment_μB": 0, "highest_filled_orbital": {"eV": 3.33, "percent_on_the_guest": 58}, "lowest_empty_orbital": {"eV": 5.61, "percent_on_the_guest": 1}}, "-5": {"nearest_atoms_Å": {"O": [2.02, 2.1, 2.12, 2.12], "Zr": [2.51, 2.71, 2.8]}, "guest_off_its_site_Å": 0.99, "largest_move_of_a_host_atom_Å": 0.66, "the_cell's_moment_μB": 0, "highest_filled_orbital": {"eV": 3.33, "percent_on_the_guest": 47}, "lowest_empty_orbital": {"eV": 5.57, "percent_on_the_guest": 1}}}}, "DD-RSH-CAM": {"moments_and_shares": "Hirshfeld's and Voronoi's, in our DFT code", "nearest_atoms_of_the_replaced_atom_Å": {"O": [2.04, 2.12, 2.12, 2.13, 2.17, 2.26, 2.32]}, "by_charge": {"+3": {"nearest_atoms_Å": {"O": [1.72, 1.79, 1.82, 1.82, 1.95, 2.08, 2.99]}, "guest_off_its_site_Å": 0.27, "largest_move_of_a_host_atom_Å": 0.49, "the_cell's_moment_μB": 0, "highest_filled_orbital": {"eV": -0.09, "percent_on_the_guest": 0}, "lowest_empty_orbital": {"eV": 4.01, "percent_on_the_guest": 50}}, "+1": {"nearest_atoms_Å": {"O": [1.93, 1.94, 1.98, 2.02, 2.07, 2.14, 2.27]}, "guest_off_its_site_Å": 0.06, "largest_move_of_a_host_atom_Å": 0.18, "the_cell's_moment_μB": 2, "moment_on_the_guest_μB": 1.56, "highest_filled_orbital": {"eV": 1.22, "percent_on_the_guest": 50}, "lowest_empty_orbital": {"eV": 5.38, "percent_on_the_guest": 50}}, "0": {"nearest_atoms_Å": {"O": [1.98, 2.01, 2.03, 2.06, 2.08, 2.09, 2.91]}, "guest_off_its_site_Å": 0.29, "largest_move_of_a_host_atom_Å": 0.32, "the_cell's_moment_μB": 3, "moment_on_the_guest_μB": 2.37, "highest_filled_orbital": {"eV": 1.83, "percent_on_the_guest": 56}, "lowest_empty_orbital": {"eV": 6.2, "percent_on_the_guest": 40}}, "-1": {"nearest_atoms_Å": {"O": [2.02, 2.06, 2.09, 2.1, 2.14, 2.16], "Zr": [3.01]}, "guest_off_its_site_Å": 0.41, "largest_move_of_a_host_atom_Å": 0.34, "the_cell's_moment_μB": 2, "moment_on_the_guest_μB": 1.69, "highest_filled_orbital": {"eV": 3.58, "percent_on_the_guest": 57}, "lowest_empty_orbital": {"eV": 6.47, "percent_on_the_guest": 19}}, "-4": {"nearest_atoms_Å": {"O": [2.0, 2.04, 2.09, 2.09], "Zr": [2.55, 2.8, 2.9]}, "guest_off_its_site_Å": 1.0, "largest_move_of_a_host_atom_Å": 0.65, "the_cell's_moment_μB": 1, "moment_on_the_guest_μB": 0.93, "highest_filled_orbital": {"eV": 3.33, "percent_on_the_guest": 51}, "lowest_empty_orbital": {"eV": 6.1, "percent_on_the_guest": 27}}, "-5": {"nearest_atoms_Å": {"O": [2.02, 2.11, 2.12, 2.12], "Zr": [2.53, 2.72, 2.78]}, "guest_off_its_site_Å": 1.02, "largest_move_of_a_host_atom_Å": 0.64, "the_cell's_moment_μB": 0, "highest_filled_orbital": {"eV": 3.63, "percent_on_the_guest": 50}, "lowest_empty_orbital": {"eV": 6.52, "percent_on_the_guest": 1}}}}}, "structure": {"host": {"relaxed_in": "r²SCAN", "relaxed_by": "our DFT code", "cell": {"a": 5.286, "b": 5.072, "c": 5.097}, "sites": [["Zr", "4a", 0.0306, 0.2335, 0], ["O", "4a", 0.1342, 0.4323, 0.3583], ["O", "4a", 0.2294, 0.9637, 0.7512]], "starting_structure": "a calculated one from the Materials Project"}, "defect_in_r²SCAN": {"supercell_vectors_Å": [[10.572, 0.0, 0.0], [5.286, -10.144, 0.0], [5.286, 0.0, -10.195]], "the_16_nearest_atoms_from_the_guest_by_charge_Å": {"+3": [["O", -0.82, 1.47, -0.59], ["O", 0.87, -1.25, -1.17], ["O", -1.23, -0.9, 1.18], ["O", 0.43, 0.98, 1.64], ["O", 1.67, 0.92, -0.58], ["O", -1.55, -0.87, -1.2], ["O", 1.25, -1.27, 1.22], ["O", -2.15, 1.76, 1.85], ["O", 0.53, 1.05, -3.22], ["Zr", 2.32, 0.06, -2.55], ["Zr", 2.34, 0.02, 2.55], ["Zr", -0.33, -2.35, 2.57], ["Zr", -0.39, -2.37, -2.57], ["O", -0.93, -3.32, -0.74], ["Zr", -2.69, -2.36, 0.0], ["Zr", 2.68, -2.4, 0.05]], "+2": [["O", -0.9, 1.48, -0.63], ["O", 0.44, 0.97, 1.66], ["O", 1.66, 0.9, -0.61], ["O", -1.31, -0.92, 1.2], ["O", 0.93, -1.28, -1.22], ["O", 1.21, -1.32, 1.22], ["O", -1.56, -0.91, -1.23], ["O", -2.16, 1.74, 1.85], ["Zr", 2.3, -0.01, 2.54], ["Zr", 2.3, 0.0, -2.57], ["O", 0.52, 1.02, -3.25], ["Zr", -0.36, -2.36, 2.54], ["Zr", -0.38, -2.38, -2.56], ["O", -0.93, -3.35, -0.75], ["Zr", 2.64, -2.4, 0.01], ["Zr", -2.68, -2.36, -0.02]], "+1": [["O", -0.9, 1.58, -0.68], ["O", 0.46, 1.01, 1.64], ["O", 0.96, -1.29, -1.23], ["O", -1.38, -0.9, 1.21], ["O", 1.66, 0.99, -0.72], ["O", 1.18, -1.32, 1.22], ["O", -1.55, -0.91, -1.25], ["O", -2.16, 1.75, 1.84], ["Zr", 2.29, 0.01, 2.52], ["Zr", 2.27, 0.03, -2.57], ["Zr", -0.37, -2.34, 2.52], ["O", 0.51, 1.03, -3.3], ["Zr", -0.37, -2.36, -2.57], ["Zr", 2.62, -2.37, -0.01], ["Zr", -2.67, -2.34, -0.03], ["O", -0.92, -3.35, -0.75]], "0": [["O", 0.3, 0.95, 1.73], ["O", 1.57, 0.93, -0.86], ["O", -1.04, 1.52, -0.84], ["O", 1.07, -1.4, 1.1], ["O", -1.52, -1.02, 1.0], ["O", 0.75, -1.38, -1.42], ["O", -1.97, -1.24, -1.57], ["Zr", 2.15, -0.06, 2.4], ["O", -2.32, 1.66, 1.68], ["Zr", -0.54, -2.43, 2.34], ["Zr", 2.08, -0.09, -2.73], ["Zr", 2.43, -2.46, -0.19], ["O", 0.33, 0.93, -3.47], ["Zr", 2.44, 2.67, -0.17], ["Zr", -0.56, 2.69, 2.4], ["Zr", -0.57, -2.42, -2.71]], "-1": [["O", 0.08, 0.92, 1.81], ["O", 1.44, 1.02, -1.07], ["O", 0.89, -1.57, 1.07], ["O", -1.12, 1.58, -0.88], ["O", 0.65, -1.36, -1.49], ["O", -1.66, -1.03, 0.95], ["Zr", 1.93, -0.05, 2.25], ["O", -2.12, -1.26, -1.67], ["Zr", 2.29, -2.44, -0.28], ["Zr", -0.7, -2.44, 2.27], ["O", -2.48, 1.68, 1.63], ["Zr", 1.94, -0.07, -2.83], ["Zr", 2.3, 2.68, -0.27], ["O", 2.83, 1.64, 1.54], ["Zr", -0.71, 2.7, 2.34], ["O", 0.19, 0.94, -3.6]], "-2": [["O", 1.33, 0.89, -1.3], ["O", -0.08, 0.68, 1.98], ["O", 0.79, -1.67, 1.01], ["O", -1.24, 1.48, -0.95], ["O", 0.58, -1.49, -1.56], ["O", -1.77, -1.14, 0.9], ["Zr", 1.81, -0.2, 2.23], ["O", -2.21, -1.38, -1.72], ["Zr", 2.1, 2.41, -0.24], ["Zr", 2.16, -2.55, -0.34], ["O", -2.59, 1.55, 1.57], ["Zr", -0.79, -2.54, 2.2], ["Zr", 1.83, -0.24, -2.94], ["O", 2.71, 1.54, 1.59], ["Zr", -0.81, 2.53, 2.29], ["O", 0.78, 3.49, 1.03]], "-3": [["O", 1.11, 0.99, -1.44], ["O", 0.65, -1.71, 1.03], ["O", -0.23, 0.68, 2.01], ["O", 0.42, -1.49, -1.63], ["O", -1.38, 1.52, -0.95], ["O", -1.91, -1.17, 0.9], ["Zr", 1.66, -0.18, 2.21], ["Zr", 1.94, 2.35, -0.2], ["Zr", 2.0, -2.44, -0.36], ["O", -2.34, -1.36, -1.74], ["Zr", 1.68, -0.23, -2.99], ["O", 2.58, 1.57, 1.66], ["Zr", -0.94, -2.54, 2.2], ["O", -2.72, 1.56, 1.56], ["Zr", -0.93, 2.54, 2.27], ["O", 3.33, -1.21, 0.91]], "-5": [["O", -0.86, 1.77, 0.53], ["O", 1.83, 0.86, 0.59], ["O", -1.72, -1.18, -0.37], ["O", 1.22, -1.71, -0.33], ["Zr", 2.06, -0.01, -1.46], ["Zr", -0.31, 2.33, -1.4], ["Zr", -0.33, -2.32, -1.58], ["O", -1.47, -1.13, 2.2], ["O", 1.31, -1.54, 2.31], ["O", 0.81, 1.25, -2.83], ["Zr", -2.9, -0.02, -1.6], ["O", -1.38, -0.99, -2.96], ["O", 1.24, -1.4, -2.94], ["O", 0.46, 0.87, 3.4], ["O", -2.13, 1.75, -2.27], ["O", -0.86, -3.46, 0.25]]}}}, "notes": {"on all the methods": ["Charges from +3 to −5 were calculated, in a supercell of 96 atoms whose images lie 10.6 Å apart. There, at one mean-value k-point, away from Γ, VASP relaxed 172 defect structures with PBEsol, and then, with r²SCAN, the best at each charge that the defect held. A relaxation stops, often at its first step in the second functional, once it is predicted to gain under 4 meV more in the first or 8 meV in the second (16 after its first step), and that gain is counted. One that runs out of steps may have up to 50 meV left. The size correction (after Kumagai and Oba) uses a static permittivity of 22 to 28 by axis. Of the structures in PBEsol, 76 began from random distortions, at charges of +3, +2, +1, 0, −1, −2, −3, −4 and −5, and 14 of these came to no usable end. Where PBEsol left other forms near the best there, the lowest few were relaxed in r²SCAN too. Last, 13 in PBEsol began from the best structure of a nearby charge. That stage found no clearly lower state that is counted.", "Only the nearest neighbours are listed, so longer bonds may be left out.", "Every value leaves out spin–orbit coupling, which in r²SCAN hardly changes the host's gap. It is strong in the 5d shell of Re, so any level or spin that involves that shell is less sure.", "The host was relaxed with its symmetry kept. On a coarser k-mesh that both codes took, VASP's gap with the supercell's PAW files differs from our DFT code's in HSE06 by +0.004 eV (+0.1%), and in DD-RSH-CAM by +0.013 eV (+0.2%).", "DD-RSH-CAM's share of exact exchange comes from the electronic permittivity in r²SCAN, and wasn't made self-consistent. Fitted to the screening in the random-phase approximation on r²SCAN's bands, its inverse range is 1.49 Å⁻¹.", "The search can still miss a lower structure. In 91 settled defects of a random sample, twelve further random starting structures at each charge that they held lowered the least energy at some Fermi level by over 0.1 eV in 11, in r²SCAN's first supercell. The median of those falls was 0.4 eV (17% of the gap), and the largest 1.9 eV. Counting unstable charges too, 27 of 424 states fell by over 0.1 eV. This record's values include no such further random structures.", "To scale any error here, 0.1 eV is 1.8% of this crystal's gap in HSE06. The tests and other runs of ours that the methods' notes cite mostly used earlier builds of the programs."], "on r²SCAN": ["Aligned by the mean electrostatic potential, HSE06's valence-band top lies 0.73 eV below r²SCAN's, and its conduction-band bottom 0.38 eV above r²SCAN's, whose gap is 4.39 eV with the supercell's settings. Unless it is said below, a deep level stays put while those edges move, so its depth changes by that edge's shift.", "With r²SCAN, VASP also relaxed the states that are stable or nearly so in a larger supercell, of 192 atoms whose images lie 14.4 Å apart, and corrected them likewise. That changed their energies by +0.08 eV at +3, +0.02 eV at +2, 0.00 eV at +1, 0.00 eV at 0, +0.01 eV at −1, +0.04 eV at −2, +0.05 eV at −3, +0.05 eV at −4 and +0.11 eV at −5. The results include those changes, while the structures and the relaxation that follows a capture are the first cell's. Any other charge takes the change of the nearest one that was repeated. Counting from the valence-band top, the first cell alone gave (+3/+2) at 1.77 eV; (+2/+1) at 2.01 eV; (+1/0) at 3.10 eV; (0/−1) at 4.17 eV; (−1/−2) at 4.54 eV; (−2/−3) at 4.57 eV; (−3/−5) at 4.73 eV.", "The level (−3/−5) takes more than one electron at once, but there the charge −4 lies 0.09 eV higher, so near that a negative U isn't shown.", "At a charge of +3, it has 7 O at 1.79 to 2.16 Å, where Zr had 7 O at 2.04 to 2.27 Å. At a charge of +2, with one unpaired electron and 82% of the atoms' spin on one Re, it has 7 O at 1.84 to 2.19 Å, where Zr had 7 O at 2.04 to 2.27 Å. At a charge of +1, with two unpaired electrons and 84% of the atoms' spin on one Re, it has 7 O at 1.95 to 2.20 Å, where Zr had 7 O at 2.04 to 2.27 Å. At a charge of 0, with three unpaired electrons and 85% of the atoms' spin on one Re, it has 6 O at 2.00 to 2.12 Å, where Zr had 7 O at 2.04 to 2.27 Å (of which 1 O is now 2.81 Å away), and lies 0.3 Å off the site. At a charge of −1, with two unpaired electrons and 87% of the atoms' spin on one Re, it has 6 O at 2.03 to 2.17 Å, where Zr had 7 O at 2.04 to 2.27 Å (of which 1 O is now 2.98 Å away), and lies 0.4 Å off the site.", "At a charge of 0 the defect can capture a hole from the valence-band top, which frees 3.11 eV. The atoms then move, by 4.3 amu^½ Å in mass-weighted distance, and give 1.17 eV to phonons, so the emission peaks at 1.94 eV. Of that relaxation, 0.28 eV is the correction for the cell's size, mostly for the ions' polarisation beyond it. The motion and its forces are only those within the cell. By the forces that set off that motion, the phonons' mean energy is 59 meV, and so the Huang–Rhys factor is 20. That makes the band 0.62 eV wide at half its height in the cold, and 0.69 eV at 300 K. The two states' parabolas cross 0.80 eV up, which is the classical barrier to capture without light. Any error in HSE06's gap passes into these energies. Stiff modes rule the phonons' mean energy, so the Huang–Rhys factor is a lower bound. This isn't the light of a transition within Re's own d or f shells, which wasn't calculated. The hole is taken from its band's edge, though by this method it first traps itself in this crystal, by 0.52 eV, which would lower the zero-phonon line by as much. In our tests of an earlier version of this method in GaN, emission peaks were 0.15 to 0.9 eV too low, or 4 to 26% of its gap.", "Where Re has a partly filled d or f shell, its levels are less sure, since r²SCAN misplaces such a shell. At a charge of −5 the correction for the cell's size is 2.0 eV. It takes the charge as a point, and hasn't been tested here at so high a charge, so what rests on that state is less sure than usual.", "O₂ is taken as no richer than at 1000 K and 1 bar, and all else is at 0 K. With the Fermi level less than 1.81 eV above the valence-band top, or less than 0.63 eV below the conduction-band bottom, its energy is below zero, so it would form until it had pushed the Fermi level back.", "The size correction reaches 2.0 eV in the first supercell, so the energy at a charge of −5 is less sure. The charge −2 is stable by only 0.01 eV, which is within this method's error, so it may not be stable at all. Its structure at a charge of −2, −3 and −5 isn't described here, and may differ by bonds that are broken or made. HSE06 often makes so wide a gap too narrow, by a few tenths of an eV or, in the widest, by over 2 eV, so levels may lie further from one edge or both than is given, and one just inside the true gap may be missed. The edges' error also passes into the formation energies of charged states, and of those with a shallow or localised carrier.", "The chemical potentials rest on energies at 0 K in r²SCAN, by our DFT code, of the elements, the host and any competing phases, each relaxed within its symmetry and searched for lower magnetic states in small cells. Those phases were picked from lists of known and predicted crystals by earlier calculations and learned potentials' estimates, so one may have been missed. Unmeasured cells that seem to be only the host with a little of the guest weren't counted.", "The formation energy depends only on the difference between the two chemical potentials, and other pairs may give the same."], "on HSE06": ["Our DFT code then relaxed the perfect cell and ten of the defect's structures in HSE06, on the same lattice. The perfect cell's atoms moved by up to 0.02 Å, which gained 0.05 eV, and the defect's structures were given the same moves beforehand. The valence-band top and the gap of 5.53 eV are HSE06's by our DFT code for the crystal's own cell, whose atoms were relaxed likewise, but on a k-mesh and with its symmetry kept. That widened the gap by 0.03 eV.", "At each structure's end our DFT code searched for a lower electronic state, with the net spin free. The atoms were held in that search, so it can miss a state that is lower only once they have moved. For the states that count it found none more than 0.03 eV lower.", "At a charge of +3 the defect was also relaxed from the structure and spin that it has in DD-RSH-CAM, which gave the state that counts, whose gain on relaxing is from there.", "With r²SCAN, VASP also relaxed the states that are stable or nearly so in a larger supercell, of 192 atoms whose images lie 14.4 Å apart, and corrected them likewise. That changed their energies by +0.08 eV at +3, +0.02 eV at +2, 0.00 eV at +1, 0.00 eV at 0, +0.01 eV at −1, +0.04 eV at −2, +0.05 eV at −3, +0.05 eV at −4 and +0.11 eV at −5. HSE06 wasn't run in that cell, and its energies at those charges are given the same changes. Any other charge takes the change of the nearest one that was repeated.", "As the Fermi level rises through the gap, the defect's charge goes from +3 to +2, then +1, then 0, then −1, then −3, then −5. (+3/+2) lies 1.95 eV above the valence-band top and 3.58 eV below the conduction-band bottom. (+2/+1) lies 1.97 eV above the valence-band top and 3.56 eV below the conduction-band bottom. (+1/0) lies 2.96 eV above the valence-band top and 2.57 eV below the conduction-band bottom. (0/−1) lies 4.35 eV above the valence-band top and 1.18 eV below the conduction-band bottom. (−1/−3) lies 4.72 eV above the valence-band top and 0.81 eV below the conduction-band bottom. It takes more than one electron at once, but there the charge −2 lies 0.06 eV higher, so near that a negative U isn't shown. (−3/−5) lies 4.80 eV above the valence-band top and 0.73 eV below the conduction-band bottom. It takes more than one electron at once, but there the charge −4 lies 0.00 eV higher, so near that a negative U isn't shown.", "Counting from the valence-band top, the study from r²SCAN's energies, in HSE06's gap of 5.50 eV on r²SCAN's structure, has (+3/+2) at 1.71 eV; (+2/+1) at 1.99 eV; (+1/0) at 3.11 eV; (0/−1) at 4.17 eV; (−1/−2) at 4.57 eV; (−2/−3) at 4.58 eV; (−3/−5) at 4.76 eV.", "At a charge of +3, it has 6 O at 1.73 to 2.09 Å, where Zr had 7 O at 2.04 to 2.29 Å (of which 1 O is now 2.96 Å away), and lies 0.3 Å off the site. At a charge of +2, with one unpaired electron and 73% of the atoms' spin on one Re, it has 7 O at 1.81 to 2.21 Å, where Zr had 7 O at 2.04 to 2.29 Å. At a charge of +1, with two unpaired electrons and 76% of the atoms' spin on one Re, it has 7 O at 1.94 to 2.22 Å, where Zr had 7 O at 2.04 to 2.29 Å. At a charge of 0, with three unpaired electrons and 77% of the atoms' spin on one Re, it has 6 O at 1.98 to 2.10 Å, where Zr had 7 O at 2.04 to 2.29 Å (of which 1 O is now 2.87 Å away), and lies 0.3 Å off the site. At a charge of −1, with two unpaired electrons and 80% of the atoms' spin on one Re, it has 6 O at 2.02 to 2.16 Å, where Zr had 7 O at 2.04 to 2.29 Å (of which 1 O is now 3.01 Å away), and lies 0.4 Å off the site.", "The defect's own relaxation in HSE06 gained 0.06 eV at +3, 0.05 eV at +2, 0.01 eV at +1, 0.02 eV at 0, 0.01 eV at −1, 0.02 eV at −2, 0.03 eV at −3, 0.05 eV at −4 and 0.06 eV at −5.", "At a charge of 0 the defect can capture a hole from the valence-band top, which frees 2.96 eV. The atoms then move, by 4.4 amu^½ Å in mass-weighted distance, and give 1.22 eV to phonons, so the emission peaks at 1.74 eV. Of that relaxation, 0.31 eV is the correction for the cell's size, mostly for the ions' polarisation beyond it. The motion and its forces are only those within the cell. By the forces that set off that motion, the phonons' mean energy is 68 meV, and so the Huang–Rhys factor is 18. That makes the band 0.68 eV wide at half its height in the cold, and 0.73 eV at 300 K. The two states' parabolas cross 0.62 eV up, which is the classical barrier to capture without light. Any error in HSE06's gap passes into these energies. Stiff modes rule the phonons' mean energy, so the Huang–Rhys factor is a lower bound. This isn't the light of a transition within Re's own d or f shells, which wasn't calculated. This hybrid's light, as it's calculated here, wasn't checked against measurement.", "Where Re has a partly filled d or f shell, its levels are less sure, since its starting structures and spins come from semilocal functionals, and a hybrid too can misplace such a shell. At a charge of −5 the correction for the cell's size is 1.7 eV. It takes the charge as a point, and hasn't been tested here at so high a charge, so what rests on that state is less sure than usual.", "The charge +2 is stable by only 0.01 eV, which is within this method's error, so it may not be stable at all. HSE06 often makes so wide a gap too narrow, by a few tenths of an eV or, in the widest, by over 2 eV, so levels may lie further from one edge or both than is given, and one just inside the true gap may be missed."], "on DD-RSH-CAM": ["Our DFT code then relaxed the perfect cell and ten of the defect's structures in DD-RSH-CAM, on the same lattice. The perfect cell's atoms moved by up to 0.06 Å, which gained 0.20 eV, and the defect's structures were given the same moves beforehand. The valence-band top and the gap of 6.48 eV are DD-RSH-CAM's by our DFT code for the crystal's own cell, whose atoms were relaxed likewise, but on a k-mesh and with its symmetry kept. That widened the gap by 0.08 eV. DD-RSH-CAM's share of exact exchange falls from 100% at short range to 20% at long range, which is the inverse of the crystal's electronic permittivity, and is half way between at 0.3 Å. Where a band edge is made of d levels whose shell isn't full, DD-RSH-CAM's gap can be far too wide: by 1 to 3 eV in the monoxides from MnO to NiO (Liu et al., 2020, J. Phys.: Condens. Matter 32, 015502). In our tests it is 0.7 eV too wide in TiO₂, whose shell is empty, and in LiCoO₂, whose cobalt has no moment, it is 6.5 eV where HSE06 gives 4.2.", "At each structure's end our DFT code searched for a lower electronic state, with the net spin free. The atoms were held in that search, so it can miss a state that is lower only once they have moved. For the states that count it found none more than 0.03 eV lower.", "At a charge of +3 the defect was also relaxed from the structure and spin that it has in HSE06, which gave no clearly lower state that it holds tightly.", "With r²SCAN, VASP also relaxed the states that are stable or nearly so in a larger supercell, of 192 atoms whose images lie 14.4 Å apart, and corrected them likewise. That changed their energies by +0.08 eV at +3, +0.02 eV at +2, 0.00 eV at +1, 0.00 eV at 0, +0.01 eV at −1, +0.04 eV at −2, +0.05 eV at −3, +0.05 eV at −4 and +0.11 eV at −5. DD-RSH-CAM wasn't run in that cell, and its energies at those charges are given the same changes. Any other charge takes the change of the nearest one that was repeated.", "As the Fermi level rises through the gap, the defect's charge goes from +3 to +1, then 0, then −1, then −4, then −5. (+3/+1) lies 2.45 eV above the valence-band top and 4.03 eV below the conduction-band bottom. It takes more than one electron at once, but there the charge +2 lies 0.08 eV higher, so near that a negative U isn't shown. (+1/0) lies 3.25 eV above the valence-band top and 3.23 eV below the conduction-band bottom. (0/−1) lies 5.06 eV above the valence-band top and 1.42 eV below the conduction-band bottom. (−1/−4) lies 5.42 eV above the valence-band top and 1.06 eV below the conduction-band bottom. It takes more than one electron at once (negative U), and there the charge −2 lies 0.11 eV higher and −3 lies 0.02 eV higher. (−4/−5) lies 5.53 eV above the valence-band top and 0.94 eV below the conduction-band bottom.", "Counting from the valence-band top, the study from r²SCAN's energies, in HSE06's gap of 5.5 eV, has (+3/+2) at 1.71 eV; (+2/+1) at 1.99 eV; (+1/0) at 3.11 eV; (0/−1) at 4.17 eV; (−1/−2) at 4.57 eV; (−2/−3) at 4.58 eV; (−3/−5) at 4.76 eV. That puts (+3/+2) 3.79 eV, (+2/+1) 3.51 eV, (+1/0) 2.39 eV, (0/−1) 1.33 eV, (−1/−2) 0.92 eV, (−2/−3) 0.92 eV and (−3/−5) 0.74 eV below HSE06's conduction-band bottom.", "At a charge of +3, it has 6 O at 1.72 to 2.08 Å, where Zr had 7 O at 2.03 to 2.33 Å (of which 1 O is now 2.99 Å away), and lies 0.3 Å off the site. At a charge of +1, with two unpaired electrons and 78% of the atoms' spin on one Re, it has 7 O at 1.93 to 2.27 Å, where Zr had 7 O at 2.03 to 2.33 Å. At a charge of 0, with three unpaired electrons and 79% of the atoms' spin on one Re, it has 6 O at 1.98 to 2.09 Å, where Zr had 7 O at 2.03 to 2.33 Å (of which 1 O is now 2.91 Å away), and lies 0.3 Å off the site. At a charge of −1, with two unpaired electrons and 81% of the atoms' spin on one Re, it has 6 O at 2.02 to 2.16 Å, where Zr had 7 O at 2.03 to 2.33 Å (of which 1 O is now 3.04 Å away), and lies 0.4 Å off the site. At a charge of −4, with one unpaired electron and 72% of the atoms' spin on one Re, it has 4 O at 2.00 to 2.09 Å, where Zr had 7 O at 2.03 to 2.33 Å (of which 3 O are now 2.96 to 3.52 Å away), and lies 1.0 Å off the site.", "The defect's own relaxation in DD-RSH-CAM gained 0.52 eV at +3, 0.11 eV at +2, 0.02 eV at +1, 0.03 eV at 0, 0.05 eV at −1, 0.08 eV at −2, 0.10 eV at −3, 0.16 eV at −4 and 0.20 eV at −5.", "At a charge of 0 the defect can capture a hole from the valence-band top, which frees 3.25 eV. The atoms then move, by 4.4 amu^½ Å in mass-weighted distance, and give 1.22 eV to phonons, so the emission peaks at 2.03 eV. Of that relaxation, 0.30 eV is the correction for the cell's size, mostly for the ions' polarisation beyond it. The motion and its forces are only those within the cell. By the forces that set off that motion, the phonons' mean energy is 73 meV. That makes the band 0.70 eV wide at half its height in the cold, and 0.75 eV at 300 K. The two states' parabolas cross 0.84 eV up, which is the classical barrier to capture without light. Any error in DD-RSH-CAM's gap passes into these energies. Stiff modes rule the phonons' mean energy, and far softer ones the atoms' motion, so that Huang–Rhys factor can't be trusted. This isn't the light of a transition within Re's own d or f shells, which wasn't calculated. This hybrid's light, as it's calculated here, wasn't checked against measurement.", "Where Re has a partly filled d or f shell, its levels are less sure, since its starting structures and spins come from semilocal functionals, and a hybrid too can misplace such a shell. At a charge of −5 the correction for the cell's size is 1.8 eV. It takes the charge as a point, and hasn't been tested here at so high a charge, so what rests on that state is less sure than usual."]}, "run_times": ["HSE06 single point, with a search for lower states, in our DFT code, 2 runs (96 atoms): 512 to 2,098 s each on 8 vCPUs (AMD EPYC, Intel Xeon).", "HSE06 relaxation, with a search for lower states, in our DFT code, 11 runs (96 atoms): 405 to 2,278 s each on 8 vCPUs (AMD EPYC, Intel Xeon).", "HSE06 band edges of the host in our DFT code (12 atoms): 16 s on 16 vCPUs (AMD EPYC).", "HSE06 relaxation of the host's own cell in our DFT code (12 atoms): 37 s on 8 vCPUs (AMD EPYC).", "HSE06 band edges of the host in our DFT code (12 atoms): 73 s on 8 vCPUs (Intel Xeon).", "DD-RSH-CAM single point, with a search for lower states, in our DFT code, 2 runs (96 atoms): 825 to 1,382 s each on 8 vCPUs (AMD EPYC).", "DD-RSH-CAM relaxation, with a search for lower states, in our DFT code, 12 runs (96 atoms): 855 to 6,379 s each on 8 vCPUs (AMD EPYC, Intel Xeon).", "DD-RSH-CAM band edges of the host in our DFT code (12 atoms): 26 s on 16 vCPUs (AMD EPYC).", "DD-RSH-CAM relaxation of the host's own cell in our DFT code (12 atoms): 79 s on 8 vCPUs (AMD EPYC).", "DD-RSH-CAM band edges of the host in our DFT code (12 atoms): 36 s on 8 vCPUs (AMD EPYC).", "HSE06 single point of a reference in our DFT code, 2 runs (2 atoms): 41 to 48 s each on 8 vCPUs (AMD EPYC).", "r²SCAN single point, with a search for lower states, in our DFT code, 9 runs (96 atoms): 51 to 145 s each on 8 vCPUs (AMD EPYC).", "r²SCAN single point of a reference in our DFT code, 2 runs (2 atoms): 6 to 8 s each on 8 vCPUs (AMD EPYC).", "G₀W₀ of the host in our DFT code (12 atoms): 18 s on 16 vCPUs (AMD EPYC).", "G₀W₀ of a doped supercell in our DFT code, 2 runs (96 atoms): 81 to 82 s each on 16 vCPUs (AMD EPYC)."]}